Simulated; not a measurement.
{"formula": "Ba2Mn(PO4)2", "space_group": "P2_1/c", "property": "lattice thermal conductivity", "of": {"temperature_K": 300}, "method": {"name": "the phonons' Boltzmann equation with three-phonon, four-phonon and isotope scattering but none by spins, and wave-like tunnelling between branches, on forces from r²SCAN+U", "program": "The DFT code, and phono3py 4.13, with our own scripts for the force constants, the four-phonon rates and the isotopes' scattering", "known_error": "In our test of r²SCAN near 300 K on 7 crystals with such strongly damped phonons, it was typically a factor of 1.4 from the measured value, and mostly too low. None of those was a metal or a magnet, or held hydrogen. Our first tests had four-phonon rates from the quartic constants alone. With this record's method, on r²SCAN's or r²SCAN+rVV10's forces from the DFT code, 68 crystals' conductivities near 300 K lay a median of 12% above their measured values, and missed them by a factor of 1.3 on average. Most of those have no molecular ion."}, "notes": ["The conductivity is a mean over directions, for the perfect lattice as it is at 0 K, whether or not that survives to this temperature.", "The force constants were fitted to the forces in 36 randomly displaced supercells, with Born charges found by perturbation theory with PBEsol+U, on the crystal as relaxed in that, with a U of 3.9 eV on Mn.", "The forces are those of the antiferromagnetic state that was calculated, at 0 K. Heat that the spins carry is left out, and so is their scattering of phonons. That scattering would lower the lattice's part, above all where the spins are disordered. In our test at 300 K, MnF₂, MnO and MnTe, and NiO and Fe₂O₃ with a U, came out at 0.7 to 1.4 times their measured conductivities, but Cr₂O₃ at 3.4 times.", "The strongest bonds set the cubic forces' share, which says little of a loosely held atom.", "The carriers' medians are weighted by the heat that each mode carries, and that of the free path needn't be the product of the other two. These medians follow whichever modes still carry the heat, so more scattering can raise them.", "Branches are counted from the lowest at each wavevector.", "The phonons' mesh has 63 wavevectors, and a listed mode's share of the heat is that of all its equivalent wavevectors together. The modes nearest Γ also stand for the longer waves that the mesh misses, so their shares, and those of the lowest frequencies, depend on the mesh.", "Tunnelling between branches is in the conductivity, and is left out of the shares of the heat and of the medians.", "An element's sites are numbered in the order in which the structure lists them.", "The heat capacity and the diffusivity too are the vibrations' alone.", "Wavevectors q are in the reciprocal axes of the conventional cell.", "The remaining notes are on the crystal's structure and ground state.", "In our tests on oxides of divalent Mn or Ni, the gap in r²SCAN with a U was mostly too narrow, by up to 1.8 eV.", "r²SCAN+U can choose the wrong magnetic order, or give one to a crystal that really has none."], "caution": "Some of these results are doubtful; see the notes after them.", "structure": {"cell": {"a": 5.32, "b": 9.019, "c": 17.102, "beta": 107.84}, "sites": [["Ba", "4e", 0.0336, 0.1571, 0.2705], ["Ba", "4e", 0.1841, 0.7027, 0.9793], ["Mn", "4e", 0.4036, 0.017, 0.1364], ["P", "4e", 0.1828, 0.0951, 0.9219], ["P", "4e", 0.426, 0.1051, 0.6627], ["O", "4e", 0.1011, 0.6505, 0.6228], ["O", "4e", 0.216, 0.5604, 0.3878], ["O", "4e", 0.2281, 0.0964, 0.0142], ["O", "4e", 0.2611, 0.0339, 0.5811], ["O", "4e", 0.2797, 0.6145, 0.833], ["O", "4e", 0.313, 0.2384, 0.1692], ["O", "4e", 0.3819, 0.197, 0.8987], ["O", "4e", 0.4009, 0.0102, 0.7356]], "relaxed_in": "r²SCAN+U (U = 1.7 eV on Mn)", "starting_structure": "a measured one from the Crystallography Open Database"}, "values": {"conductivity_W_per_m_K": 0.85, "conductivity_by_axis_W_per_m_K": null, "principal_conductivities_W_per_m_K": null, "isotopically_pure_conductivity_W_per_m_K": 0.85, "conductivity_in_100_nm_grains_W_per_m_K": 0.8, "frequency_below_which_heat_is_carried_in_100_nm_grains_cm-1": {"50%": 41, "90%": 193}, "percent_of_heat_by_the_lowest_three_branches_in_100_nm_grains": 56, "lattice_thermal_diffusivity_mm2_per_s": 0.43, "isochoric_heat_capacity_MJ_per_m3_K": 1.96, "heat_carriers": {"median_free_path_nm": 7.7, "median_speed_km_per_s": 1.9, "median_lifetime_ps": 4.1, "percent_of_heat_capacity_that_carries_half_the_heat": 0.57}, "frequency_below_which_heat_is_carried_cm-1": {"50%": 40, "90%": 163}, "percent_of_heat_by_frequency_cm-1": {"0 to 50": 65, "50 to 100": 18, "100 to 150": 6, "150 to 200": 2, "200 to 250": 2, "250 to 300": 2, "over 300": 5}, "percent_of_heat_by_branch": {"1": 22, "2": 24, "3": 15, "4": 3, "5": 2, "6": 2, "7 to 156": 32}, "modes_that_carry_the_most_heat": [{"branch": 1, "at": "q = (0, 0, 1/3)", "equivalent_wavevectors": 2, "frequency_cm-1": 19, "speed_km_per_s": 2.8, "lifetime_ps": 19, "percent_of_heat": 6.7}, {"branch": 3, "at": "q = (0, 0, 1/3)", "equivalent_wavevectors": 2, "frequency_cm-1": 35, "speed_km_per_s": 3.8, "lifetime_ps": 7.8, "percent_of_heat": 5.2}, {"branch": 2, "at": "q = (0, 0, 1/3)", "equivalent_wavevectors": 2, "frequency_cm-1": 20, "speed_km_per_s": 2.9, "lifetime_ps": 13, "percent_of_heat": 5.2}, {"branch": 2, "at": "q = (1/7, 0, −1/3)", "equivalent_wavevectors": 2, "frequency_cm-1": 25, "speed_km_per_s": 2.4, "lifetime_ps": 12, "percent_of_heat": 4.4}, {"branch": 3, "at": "q = (1/7, 0, 0)", "equivalent_wavevectors": 2, "frequency_cm-1": 41, "speed_km_per_s": 3.9, "lifetime_ps": 4.7, "percent_of_heat": 4.4}, {"branch": 2, "at": "q = (1/7, 0, 0)", "equivalent_wavevectors": 2, "frequency_cm-1": 26, "speed_km_per_s": 2.6, "lifetime_ps": 10, "percent_of_heat": 4.2}, {"branch": 2, "at": "q = (0, 1/3, 1/3)", "equivalent_wavevectors": 4, "frequency_cm-1": 34, "speed_km_per_s": 2.2, "lifetime_ps": 4.6, "percent_of_heat": 3.6}, {"branch": 1, "at": "q = (1/7, 0, 0)", "equivalent_wavevectors": 2, "frequency_cm-1": 22, "speed_km_per_s": 2.5, "lifetime_ps": 7.8, "percent_of_heat": 3.1}], "heat_capacity_weighted_anharmonic_linewidth_percent_of_frequency": 4.9, "cubic_forces_at_classical_thermal_displacements_percent_of_harmonic": 14, "four_phonon_percent_of_heat_carrying_phonons_scattering": 11, "tunnelling_percent_of_conductivity": 49}, "ground_state": {"method": "r²SCAN+U", "program": "dft", "energy_above_hull_meV_per_atom": 0, "magnetic_order": "antiferromagnetic"}, "notes_on_the_results": {"notes": ["The isotopes' scattering is by Tamura's formula, with each atom's density of modes from our own sum over 6,410 wavevectors, in place of phono3py's widths.", "The four-phonon rates are our own sum of the golden rule. Beside the quartic constants, their amplitude has the cubic ones in second order, which cancel much of the quartic term where stiff bonds swing.", "Resonances, which the three-phonon rates already count, are subtracted from the four-phonon ones, and a rate that then falls below zero is set to zero.", "The direction of the lowest principal value lies along b.", "The values by direction aren't settled, since the mesh of phonons is too coarse for them.", "The mean conductivity may not be converged, since in the relaxation-time approximation it changes by 11% between a coarser mesh of phonons and this one.", "The conductivity would be 7% higher without four-phonon scattering, and unchanged in the relaxation-time approximation.", "Our own correction for the longest sound waves, which phono3py's mesh samples poorly, gives 9% of the conductivity.", "The grains' walls are taken to scatter every phonon. The conductivity in grains includes 0.41 W/(m K) of tunnelling, which was calculated again with the walls' scattering added to the modes' widths.", "Tunnelling isn't calculated again for the mean values without four-phonon scattering and with one isotope of each element, but is held at 0.41 W/(m K).", "By the fitted force constants, the lowest optical mode at Γ is 38 cm⁻¹, with 54% of its kinetic energy on O (22% on O3 and 10% on O7) and 31% on Ba (16% on Ba1 and 15% on Ba2); and the lowest mode of the waves that double the cell, at q = (0, 0, 1/2), is 28 cm⁻¹, with 54% of its kinetic energy on Ba (28% on Ba1 and 26% on Ba2), 25% on O and 12% on P. Under 40 cm⁻¹ the fit can be off by tens of cm⁻¹, and can hide a weak instability. A mode can be low because its atoms are heavy, so these shares needn't show which atom is held most loosely.", "At 300 K its phonons are strongly damped. Heat then also shifts their frequencies, which is left out, and can change the value by a third or more.", "A separate calculation of its harmonic spectrum, by frozen waves, found no imaginary mode at its own wavevectors."]}, "run_times": {"this_property": ["Drawing of randomly displaced supercells: 24 s on 4 vCPUs (AMD EPYC).", "r²SCAN+U single point, 40 runs (spin-polarised): from 60 s (312 atoms, 1 k-point) to 12 min (520 atoms, 2 k-points) on 16 vCPUs, summing to 3.7 h.", "PBEsol+U single point, 2 runs (104 atoms, spin-polarised): 30 s (9 k-points) and 1.9 min (36 k-points) on 16 vCPUs (AMD EPYC).", "PBEsol+U relaxation (104 atoms, 9 k-points, spin-polarised, 5 steps): 62 s on 16 vCPUs (AMD EPYC).", "PBEsol+U single point with band energies, 2 runs (104 atoms, 36 k-points, spin-polarised): 3.9 min (bands at 20 k-points) and 6.7 min (bands at 42 k-points) on 16 vCPUs (AMD EPYC).", "PBEsol+U DFPT permittivity and Born charges with their ground state (104 atoms, 9 k-points, further k-points of its own for the field's response, spin-polarised): 12 min on 16 vCPUs (Intel Xeon).", "phono3py and our own script, phonon Boltzmann transport with three-phonon scattering and randomly sampled four-phonon processes, after a fit of force constants to given forces (52 atoms, 63 three-phonon q-points): 31 min on 16 vCPUs (AMD EPYC).", "Together these used 75 vCPU-hours."]}}